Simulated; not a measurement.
{"formula": "Ba2P2Se6", "space_group": "P2_1/c", "property": "phonon spectrum", "method": {"name": "harmonic phonons by finite displacements in r²SCAN+rVV10", "program": "The DFT code for the forces and phonopy 4.13 for the interpolation, with our own scripts for the force constants and sums", "known_error": "In our tests of r²SCAN on insulators without moments, the highest optical frequency at Γ, without any longitudinal shift, was typically 1.3% from the measured one (91 crystals) and the entropy at 298 K 1.2% (62), with nine in ten within about 6 and 4%, but one soft polar mode was 30% too low."}, "notes": ["The force constants are from frozen waves at 8 distinct wavevectors, on a superlattice that is at least 14 Å across.", "The LO–TO splitting is from Born charges and ε∞ found by perturbation theory with r²SCAN.", "The sums over the modes are given whether or not the crystal survives to each temperature, and leave out anharmonicity and thermal expansion.", "An instability between the calculated wavevectors could be missed, as could a weak one to a uniform strain.", "The Debye temperature is that of a Debye spectrum with the same mean frequency, and can lie far from the usual one, which rests on the sound waves.", "The dispersion's lines are in the reciprocal axes of the conventional cell, and run from Γ up to the wave that doubles the primitive cell. A point with * is interpolated, which is least sure for the lowest branches, and can make a real mode imaginary. At ζ = 0 the longitudinal modes have their shift for that direction.", "Wavevectors q are in the reciprocal axes of the conventional cell.", "The remaining notes are on the crystal's structure and ground state.", "The gap in r²SCAN+rVV10 is typically 20 to 30% too narrow, by our tests."], "caution": "The crystal's structure or ground state is in some doubt; see the notes after the results.", "structure": {"cell": {"a": 7.045, "b": 7.857, "c": 12.437, "beta": 123.68}, "sites": [["Ba", "4e", 0.2099, 0.0921, 0.2499], ["P", "4e", 0.1049, 0.6117, 0.0598], ["Se", "4e", 0.1455, 0.2022, 0.9633], ["Se", "4e", 0.2839, 0.7063, 0.9734], ["Se", "4e", 0.3257, 0.5175, 0.2571]], "relaxed_in": "r²SCAN+rVV10", "starting_structure": "a measured one from the Crystallography Open Database"}, "values": {"has_imaginary_modes": false, "highest_frequency_cm-1": 482, "optical_frequencies_at_gamma_cm-1": [44, 53, 55, 58, 58, 62, 64, 66, 68, 71, 72, 77, 81, 83, 84, 86, 88, 89, 91, 92, 97, 99, 99, 103, 104, 109, 111, 118, 122, 124, 124, 128, 130, 133, 138, 148, 149, 152, 153, 163, 166, 184, 185, 223, 224, 300, 302, 453, 456, 458, 460, 465, 469, 470, 474, 476, 482], "frequencies_at_zone_boundary_cm-1": {"q = (0, 1/2, 0)": [26, 26, 39, 39, 47, 47, 56, 56, 59, 59, 63, 63, 73, 73, 77, 77, 86, 86, 91, 91, 93, 93, 96, 96, 99, 99, 105, 105, 112, 112, 121, 121, 124, 124, 127, 127, 135, 135, 149, 149, 154, 154, 163, 163, 185, 185, 224, 224, 302, 302, 453, 453, 461, 461, 471, 471, 474, 474, 477, 477], "q = (1/2, 0, 0)": [27, 30, 41, 41, 48, 51, 53, 57, 60, 67, 68, 71, 71, 77, 78, 78, 81, 85, 87, 88, 88, 90, 97, 98, 102, 104, 104, 107, 111, 118, 122, 123, 126, 127, 129, 131, 138, 140, 147, 147, 156, 158, 160, 161, 182, 186, 222, 223, 298, 303, 453, 456, 458, 461, 467, 467, 471, 472, 480, 480], "q = (0, 1/2, 1/2)": [30, 30, 38, 38, 40, 40, 51, 51, 65, 65, 72, 72, 74, 74, 78, 78, 82, 82, 88, 88, 89, 89, 94, 94, 99, 99, 107, 107, 114, 114, 121, 121, 124, 124, 128, 128, 135, 135, 149, 149, 154, 154, 163, 163, 185, 185, 224, 224, 302, 302, 454, 454, 461, 461, 472, 472, 473, 473, 477, 477], "q = (0, 0, 1/2)": [30, 30, 33, 33, 49, 49, 56, 56, 59, 59, 66, 66, 73, 73, 77, 77, 82, 82, 87, 87, 90, 90, 95, 95, 99, 99, 110, 110, 112, 112, 122, 122, 125, 125, 126, 126, 136, 136, 149, 149, 155, 155, 163, 163, 185, 185, 224, 224, 302, 302, 455, 455, 459, 459, 467, 467, 475, 475, 481, 481], "q = (1/2, 0, 1/2)": [32, 32, 46, 46, 50, 50, 54, 54, 63, 63, 71, 71, 73, 73, 76, 76, 78, 78, 88, 88, 91, 91, 96, 96, 105, 105, 109, 109, 114, 114, 123, 123, 126, 126, 128, 128, 142, 142, 146, 146, 157, 157, 160, 160, 184, 184, 222, 222, 301, 301, 456, 456, 462, 462, 465, 465, 472, 472, 479, 479], "q = (1/2, 1/2, 0)": [35, 35, 39, 39, 42, 42, 52, 52, 64, 64, 66, 66, 73, 73, 80, 80, 82, 82, 91, 91, 92, 92, 100, 100, 100, 100, 112, 112, 114, 114, 123, 123, 125, 125, 128, 128, 140, 140, 145, 145, 157, 157, 160, 160, 184, 184, 223, 223, 301, 301, 457, 457, 459, 459, 468, 468, 473, 473, 478, 478], "q = (1/2, 1/2, 1/2)": [37, 37, 39, 39, 47, 47, 51, 51, 62, 62, 65, 65, 70, 70, 79, 79, 83, 83, 89, 89, 94, 94, 101, 101, 104, 104, 109, 109, 117, 117, 119, 119, 126, 126, 130, 130, 139, 139, 146, 146, 157, 157, 161, 161, 184, 184, 223, 223, 301, 301, 459, 459, 460, 460, 466, 466, 474, 474, 478, 478]}, "dispersion_cm-1": {"(ζ, 0, 0)": {"ζ = 0": [0, 0, 0, 44, 53, 55, 58, 59, 62, 64, 66, 68, 71, 75, 78, 81, 83, 84, 86, 87, 91, 92, 96, 99, 99, 102, 103, 105, 109, 111, 118, 122, 123, 124, 129, 130, 133, 142, 148, 149, 152, 153, 163, 166, 184, 185, 223, 224, 301, 301, 453, 458, 460, 460, 465, 469, 474, 475, 476, 482], "ζ = 1/4*": [17, 19, 42, 43, 45, 53, 54, 57, 60, 63, 68, 70, 73, 75, 78, 80, 80, 84, 85, 85, 87, 94, 96, 99, 100, 103, 106, 108, 109, 112, 122, 123, 126, 127, 128, 128, 138, 140, 147, 147, 155, 155, 161, 163, 183, 186, 222, 224, 300, 302, 454, 457, 459, 462, 464, 469, 474, 474, 478, 480], "ζ = 1/2": [27, 30, 41, 41, 48, 51, 53, 57, 60, 67, 68, 71, 71, 77, 78, 78, 81, 85, 87, 88, 88, 90, 97, 98, 102, 104, 104, 107, 111, 118, 122, 123, 126, 127, 129, 131, 138, 140, 147, 147, 156, 158, 160, 161, 182, 186, 222, 223, 298, 303, 453, 456, 458, 461, 467, 467, 471, 472, 480, 480]}, "(0, ζ, 0)": {"ζ = 0": [0, 0, 0, 44, 53, 55, 58, 58, 62, 65, 66, 68, 71, 72, 77, 81, 84, 84, 87, 89, 90, 92, 97, 99, 99, 101, 103, 104, 109, 114, 118, 122, 123, 124, 129, 130, 133, 138, 149, 149, 152, 153, 163, 166, 184, 187, 223, 224, 300, 306, 454, 456, 458, 460, 469, 470, 470, 474, 476, 482], "ζ = 1/4*": [13, 23, 24, 43, 49, 51, 54, 55, 63, 64, 65, 66, 72, 72, 77, 80, 83, 86, 89, 90, 91, 93, 94, 96, 98, 101, 106, 107, 111, 112, 120, 120, 123, 124, 128, 128, 134, 137, 148, 149, 153, 154, 162, 165, 184, 187, 223, 224, 300, 305, 454, 455, 460, 461, 470, 470, 471, 475, 476, 480], "ζ = 1/2": [26, 26, 39, 39, 47, 47, 56, 56, 59, 59, 63, 63, 73, 73, 77, 77, 86, 86, 91, 91, 93, 93, 96, 96, 99, 99, 105, 105, 112, 112, 121, 121, 124, 124, 127, 127, 135, 135, 149, 149, 154, 154, 163, 163, 185, 185, 224, 224, 302, 302, 453, 453, 461, 461, 471, 471, 474, 474, 477, 477]}, "(0, 0, ζ)": {"ζ = 0": [0, 0, 0, 44, 53, 55, 58, 59, 62, 64, 66, 68, 71, 72, 77, 81, 83, 84, 86, 87, 91, 92, 92, 99, 99, 100, 103, 109, 111, 115, 118, 122, 123, 124, 129, 130, 133, 138, 148, 152, 153, 153, 163, 166, 184, 185, 223, 224, 301, 302, 453, 457, 458, 460, 465, 469, 474, 476, 478, 482], "ζ = 1/4*": [17, 17, 26, 41, 45, 54, 56, 60, 61, 64, 67, 67, 72, 73, 74, 79, 80, 85, 86, 87, 91, 91, 92, 98, 99, 100, 107, 109, 110, 114, 120, 122, 123, 124, 128, 128, 134, 137, 148, 151, 154, 154, 163, 165, 185, 185, 223, 224, 302, 302, 454, 456, 459, 460, 466, 468, 475, 476, 479, 482], "ζ = 1/2": [30, 30, 33, 33, 49, 49, 56, 56, 59, 59, 66, 66, 73, 73, 77, 77, 82, 82, 87, 87, 90, 90, 95, 95, 99, 99, 110, 110, 112, 112, 122, 122, 125, 125, 126, 126, 136, 136, 149, 149, 155, 155, 163, 163, 185, 185, 224, 224, 302, 302, 455, 455, 459, 459, 467, 467, 475, 475, 481, 481]}}, "density_of_states": {"bin_width_cm-1": 25, "percent_of_modes": [1, 8, 14, 17, 15, 12, 7, 3, 3, 0, 0, 0, 3, 0, 0, 0, 0, 0, 13, 4]}, "mean_frequency_cm-1": 172, "mean_frequency_by_element_cm-1": {"Ba": 78, "P": 386, "Se": 131}, "debye_temperature_of_the_mean_frequency_K": 329, "widest_gap_cm-1": 147, "branch_groups": [{"branches": 44, "range_cm-1": [0, 166], "kinetic_energy_percent": {"Se": 69, "Ba": 27}}, {"branches": 2, "range_cm-1": [182, 187], "kinetic_energy_percent": {"Se": 76, "P": 23}}, {"branches": 2, "range_cm-1": [222, 224], "kinetic_energy_percent": {"Se": 97}}, {"branches": 2, "range_cm-1": [298, 306], "kinetic_energy_percent": {"P": 60, "Se": 39}}, {"branches": 10, "range_cm-1": [453, 482], "kinetic_energy_percent": {"P": 86, "Se": 14}}], "zero_point_energy_meV_per_atom": 31.9, "vibrational_free_energy_meV_per_atom": {"50 K": 31, "100 K": 25, "200 K": 1, "298 K": -34, "600 K": -182, "1000 K": -438}, "vibrational_entropy_J_per_K_mol_atoms": {"50 K": 6.6, "100 K": 16.2, "200 K": 29.4, "298 K": 38.2, "600 K": 54.9, "1000 K": 67.4}, "isochoric_heat_capacity_J_per_K_mol_atoms": {"50 K": 10.4, "100 K": 16.7, "200 K": 21.2, "298 K": 22.9, "600 K": 24.4, "1000 K": 24.7}, "isochoric_specific_heat_at_298_K_J_per_g_K": 0.283, "mean_on_site_force_constant_N_per_m": {"Ba": 57, "P": 308, "Se": 115}, "rms_displacement_along_one_axis_at_298_K_Å": {"Ba": 0.13, "P": 0.109, "Se": 0.128}, "rms_displacement_along_one_axis_at_0_K_Å": {"Ba": 0.044, "P": 0.047, "Se": 0.048}, "rms_displacement_by_axis_at_298_K_Å": {"Ba": {"a": 0.134, "b": 0.137, "c": 0.121}, "P": {"a": 0.108, "b": 0.113, "c": 0.103}, "Se": {"a": 0.125, "b": 0.138, "c": 0.118}}}, "ground_state": {"method": "r²SCAN+rVV10", "program": "dft", "energy_above_hull_meV_per_atom": 0, "magnetic_order": "none"}, "notes_on_the_results": {"notes": ["The optical frequencies at Γ are without the shift of the longitudinal modes, which takes none above the highest.", "The zone's boundary is listed only where a wave doubles the cell. The softest mode there has 58% of its kinetic energy on Se and 37% on Ba.", "The remaining notes are on the crystal's structure and ground state.", "Learned potentials relaxed some other structures of this formula and put them higher, and DFT didn't calculate them, so one may still be lower."]}, "run_times": {"this_property": ["r²SCAN+rVV10 single point, 138 runs: from 16 s (20 atoms, 32 k-points) to 52 s (40 atoms, 16 k-points) on 16 vCPUs (AMD EPYC), summing to 70 min.", "r²SCAN DFPT permittivity and Born charges with their ground state (20 atoms, 36 k-points, further k-points of its own for the field's response): 67 s on 16 vCPUs (AMD EPYC).", "phonopy, phonon spectrum and thermal properties from given force constants (20 atoms): 5 s on 4 vCPUs (AMD EPYC).", "phonopy, phonon density of states from given force constants (20 atoms): 2 s on 4 vCPUs (AMD EPYC).", "phonopy, phonon dispersion from given force constants (20 atoms): 2 s on 4 vCPUs (AMD EPYC).", "Together these used 19 vCPU-hours."]}}